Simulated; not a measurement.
{"material": "GaN with Sr on 8.33% of the cation sites and Sn on 8.33% of the cation sites, stress-free", "series": ["GaN with 4 X on cation sites and 4 Sn on cation sites, in a cell of 48 formula units, stress-free: the element X changes", "GaN with 4 Sr on cation sites and 4 X on cation sites, in a cell of 48 formula units, stress-free: the element X changes", "GaN with n Sr on cation sites and n Sn on cation sites, in a cell of 48 formula units, stress-free: the number n changes"], "method": "Plane-wave PAW DFT in our DFT code, with static nuclei, in a neutral periodic cell of 48 formula units, Ga40Sr4Sn4N48. Structures were searched with the learned potential PET-MAD, which also proposed the steps, and relaxed on r²SCAN+rVV10's forces at the k-point (¼, ¼, ¼). Values in r²SCAN, PBEsol and LDA are each relaxed again in that functional, on its own lattice, and HSE06's are single points on the r²SCAN+rVV10 structures. Energies, gaps and charges are taken on four k-points that include Γ, after a search for lower electronic states, which also tries spin in the main method, and in the others if the gap is narrow. A gap is between the last filled and the first empty level there, a defect's included. The smooth cutoff is centred at 570 eV, or 510 eV in HSE06. The cell's size and c/a are free, and it keeps its hexagonal shape. The cations are in one fixed quasi-random arrangement. Coordinations are Hoppe's effective ones, with their weighted bond lengths. The dopants' and vacancies' sites aren't searched again in the reversed state, so it can differ in energy. Uniform reversal is a climbing elastic band on which the columns of atoms along c are held in step. The atoms are otherwise free. A barrier is its top over the starting state. That top wasn't tested for a second unstable direction, so a lower way may lie beside it. The polarisation is half the charge that a reversal moves along c, by Berry phases. Those phases, and the images' and the reversed state's energies, are at (¼, ¼, ¼). The steepest slope is the field along c at which the band's own path would run downhill throughout. Nothing is relaxed in a field, so it only estimates the intrinsic coercive field. Real films switch by nuclei and moving walls, at lower fields. The free path holds no atoms, and its barrier depends on the cell's size. It was searched with PET-MAD, on which its way between the saddles rests. The other methods have only the saddle that is highest in the main one.", "known_errors": ["The checks against measurements give mean differences, for r²SCAN+rVV10 unless another method is named. Our marks were set beforehand. A value's is in brackets, and changes between compositions or stresses have to be within 50% of their size, with 80% going the right way.", "The polarisation, against the remanent one of AlScN, AlBN, AlYN, AlGdN, GaScN and ZnMgO films: 7% off on 15 values (mark 10%); the changes are 37% off; 6 of 6 go the right way. This met our marks.", "The steepest slope of a uniform reversal's energy against its polarisation, in stress-free cells, against alloy films' coercive fields: 4.0 times as large on 9 values (mark 50%). This missed our marks. In clamped AlScN it's 6 times. Films switch by nuclei and moving walls.", "That slope's relative changes, against those of coercive fields: the changes are 39% off; 12 of 14 go the right way. This met our marks.", "Barriers have no measured values. Other dopants weren't checked, nor the effects of vacancies.", "VASP's r²SCAN+rVV10 differs by 1% on 6 barriers (of 228 meV per formula unit on average).", "In undoped crystals, on 24 barriers (of 409 meV per formula unit on average), the differences from the RPA are 3% for r²SCAN+rVV10, 4% for r²SCAN, 8% for PBEsol, 4% for LDA and 2% for HSE06.", "The free path is searched twice, the second time harder, and the lower sound one is kept. ", "Our DFT code warns that the Berry phases' mesh is coarse, but 2×2×4 k-points changed 7 polarisations by 0.2% at most.", "Another quasi-random arrangement of the dopants changed 12 uniform barriers by 4% on average, and 19 meV per formula unit at most."], "starting_state": {"r²SCAN+rVV10": {"a_A": 3.268, "c_A": 5.29, "c_over_a": 1.619, "mean_u": 0.3789, "least_and_most_buckling_of_a_column_A": [0.31, 0.76], "volume_per_cation_site_A3": 24.46, "by_element": {"Ga": {"coordination": 3.9, "bond_A": 1.956, "bader_charge_e": 1.64}, "Sr": {"coordination": 4.0, "bond_A": 2.383, "bader_charge_e": 1.45}, "Sn": {"coordination": 4.1, "bond_A": 2.076, "bader_charge_e": 2.04}, "N": {"coordination": 3.7, "bond_A": 1.969, "bader_charge_e": -1.66}}}, "gap_eV": {"r²SCAN+rVV10": 1.25, "HSE06": 2.14}}, "uniform_reversal": {"by the layered hexagonal structure": {"motion": "Each buckled layer flattens, and buckles the other way.", "barrier_meV_per_formula_unit": {"r²SCAN+rVV10": 423.2, "r²SCAN": 429.1, "PBEsol": 396.1, "LDA": 410.7, "HSE06": 428.7}, "polarisation_uC_per_cm2": {"r²SCAN+rVV10": 125.2, "r²SCAN": 124.5, "PBEsol": 124.8, "LDA": 127.4}, "steepest_slope_as_a_field_there_and_back_MV_per_cm": {"r²SCAN+rVV10": [39.0, 36.2], "r²SCAN": [38.4, 35.8], "PBEsol": [37.6, 34.8], "LDA": [38.7, 35.8]}, "reversed_state's_energy_meV_per_formula_unit": {"r²SCAN+rVV10": 11.8, "r²SCAN": 11.6, "PBEsol": 10.8, "LDA": 11.1}, "r²SCAN+rVV10": {"anions'_mean_travel_against_the_cations_A": 1.283, "effective_charge_of_an_anion_over_that_travel_e": -2.98, "images": {"charge_switched_uC_per_cm2": [0.0, 4.7, 13.5, 29.6, 55.4, 88.4, 125.6, 160.5, 192.9, 218.7, 235.5, 245.2, 250.4], "energy_meV_per_formula_unit": [0.0, 18.3, 71.6, 158.0, 273.2, 379.8, 423.6, 384.6, 283.2, 169.4, 82.9, 29.4, 11.8], "largest_force_left_eV_per_A": 0.03}}, "top": {"r²SCAN+rVV10": {"a_A": 3.416, "c_A": 4.753, "c_over_a": 1.391, "mean_u": 0.5009, "least_and_most_buckling_of_a_column_A": [-0.02, 0.0], "volume_per_cation_site_A3": 24.01, "by_element": {"Ga": {"coordination": 3.6, "bond_A": 1.961, "bader_charge_e": 1.66}, "Sr": {"coordination": 4.7, "bond_A": 2.372, "bader_charge_e": 1.42}, "Sn": {"coordination": 4.7, "bond_A": 2.114, "bader_charge_e": 2.13}, "N": {"coordination": 3.4, "bond_A": 1.979, "bader_charge_e": -1.68}}}, "gap_eV": {"r²SCAN+rVV10": 1.15, "HSE06": 1.91}}}}, "lowest_free_path_found": {"search": "PET-MAD relaxed 10 paths, towards 1 reversed state. The one that was kept, by its r²SCAN+rVV10 top, began as the route by the layered hexagonal structure, taken by single columns. It has 21 high summits in PET-MAD, of which r²SCAN+rVV10 refined 1.", "barrier_meV_per_formula_unit": {"r²SCAN+rVV10": 92.9, "r²SCAN": 88.8, "PBEsol": 87.2, "LDA": 92.4, "HSE06": 86.3}, "r²SCAN+rVV10": {"barrier_eV_per_cell": 4.46, "barrier_over_the_lowest_uniform_one": 0.22, "columns_at_the_top": {"under a fifth of the way": 13, "on their way": 2, "over four fifths of the way": 9}}, "top": {"r²SCAN+rVV10": {"a_A": 3.287, "c_A": 5.312, "c_over_a": 1.616, "mean_u": 0.4765, "least_and_most_buckling_of_a_column_A": [-0.72, 0.78], "volume_per_cation_site_A3": 24.86, "by_element": {"Ga": {"coordination": 3.9, "bond_A": 1.953, "bader_charge_e": 1.65}, "Sr": {"coordination": 4.2, "bond_A": 2.404, "bader_charge_e": 1.45}, "Sn": {"coordination": 3.9, "bond_A": 2.059, "bader_charge_e": 2.04}, "N": {"coordination": 3.7, "bond_A": 1.966, "bader_charge_e": -1.66}}}, "gap_eV": {"r²SCAN+rVV10": 1.13, "HSE06": 2.0}}}, "changes": {"from": "GaN, stress-free", "the barrier to uniform reversal by the layered hexagonal structure, in meV per formula unit": {"r²SCAN+rVV10": -67.0, "r²SCAN": -66.3, "PBEsol": -72.0, "LDA": -76.3, "HSE06": -61.0, "methods_agree_on_the_sign": "yes"}, "the barrier on the lowest free path found, in meV per formula unit": {"r²SCAN+rVV10": -33.3, "r²SCAN": -31.2, "PBEsol": -31.3, "LDA": -34.2, "HSE06": -30.1, "methods_agree_on_the_sign": "yes"}, "the polarisation that reverses by the layered hexagonal structure, in μC/cm²": {"r²SCAN+rVV10": -9.0, "r²SCAN": -9.0, "PBEsol": -8.9, "LDA": -9.2, "methods_agree_on_the_sign": "yes"}}, "r²SCAN+rVV10_structure_at_the_top_by_the_layered_hexagonal_structure": {"cell_A": [[10.247, 0.0, 0.0], [0.0, 11.833, 0.0], [0.0, 0.0, 9.506]], "fractional_positions": {"Ga": "0.0023 0.0008 0.9774; 0.1636 0.2459 0.9732; 0.9987 0.1658 0.2168; 0.1631 0.4119 0.2124; 0.9932 0.0002 0.4613; 0.1569 0.2512 0.4648; 0.9945 0.1661 0.7223; 0.1533 0.4024 0.7221; 0.0059 0.5002 0.9640; 0.1573 0.7581 0.9640; 0.0029 0.6669 0.2159; 0.1626 0.9195 0.2180; 0.9958 0.5014 0.4749; 0.1537 0.7508 0.4763; 0.9963 0.6665 0.7243; 0.1530 0.9251 0.7201; 0.3265 0.9968 0.9690; 0.4958 0.2519 0.9773; 0.3307 0.1692 0.2135; 0.4993 0.4123 0.2145; 0.5020 0.2505 0.4606; 0.3259 0.1608 0.7246; 0.3284 0.4948 0.9604; 0.5021 0.7471 0.9503; 0.4986 0.9215 0.2206; 0.5142 0.7490 0.4913; 0.5076 0.9197 0.7179; 0.8342 0.2549 0.9645; 0.6655 0.1664 0.2255; 0.6740 0.9969 0.4708; 0.8326 0.2468 0.4738; 0.6677 0.1616 0.7136; 0.8417 0.4179 0.7220; 0.6710 0.5032 0.9638; 0.8445 0.7478 0.9680; 0.8372 0.9188 0.2193; 0.6739 0.5020 0.4776; 0.8418 0.7542 0.4714; 0.6889 0.6743 0.7221; 0.8401 0.9182 0.7206", "Sr": "0.3319 0.0054 0.4714; 0.5132 0.4048 0.7242; 0.3277 0.6731 0.7207; 0.6660 0.0035 0.9694", "Sn": "0.3308 0.6678 0.2163; 0.3270 0.4895 0.4763; 0.8369 0.4144 0.2177; 0.6706 0.6716 0.2193", "N": "0.9982 0.0062 0.2195; 0.1592 0.2486 0.2022; 0.9994 0.1652 0.4749; 0.1458 0.4112 0.4564; 0.9943 0.0061 0.7198; 0.1599 0.2425 0.7359; 0.9918 0.1670 0.9648; 0.1669 0.4152 0.9785; 0.0073 0.5056 0.2167; 0.1580 0.7527 0.2028; 0.9996 0.6611 0.4754; 0.1385 0.9041 0.4513; 0.0017 0.4976 0.7230; 0.1356 0.7689 0.7381; 0.0003 0.6607 0.9653; 0.1622 0.9210 0.9885; 0.3348 0.0009 0.2054; 0.5003 0.2488 0.2224; 0.3273 0.2031 0.4560; 0.5165 0.4185 0.4534; 0.3205 0.9972 0.7352; 0.4964 0.2129 0.7161; 0.3327 0.1673 0.9828; 0.4941 0.4215 0.9862; 0.3303 0.4906 0.2397; 0.5004 0.7597 0.2216; 0.3311 0.6740 0.4553; 0.5242 0.9047 0.4885; 0.3060 0.4794 0.6996; 0.5342 0.7542 0.7212; 0.3332 0.6590 0.9859; 0.4737 0.9016 0.9505; 0.6654 0.9991 0.2350; 0.8353 0.2428 0.2341; 0.6666 0.1662 0.4618; 0.8331 0.4177 0.4586; 0.6802 0.0007 0.7053; 0.8301 0.2555 0.7061; 0.6676 0.1998 0.9772; 0.8417 0.4187 0.9821; 0.6621 0.4979 0.2021; 0.8463 0.7525 0.2331; 0.6748 0.6627 0.4558; 0.8357 0.9164 0.4584; 0.7014 0.5179 0.7392; 0.8424 0.7565 0.7072; 0.6735 0.6716 0.9858; 0.8592 0.9020 0.9821"}}, "run_times": ["one route's r²SCAN+rVV10 relaxations and elastic bands in our DFT code, with starts and steps from PET-MAD (96 atoms): 1,770 s on 8 vCPUs (Intel Xeon).", "a search for paths with PET-MAD, and its r²SCAN+rVV10 saddles in our DFT code, 2 runs (96 atoms): 4,862 to 4,939 s each on 16 vCPUs (AMD EPYC, Intel Xeon).", "r²SCAN+rVV10 single points in our DFT code, with a search for lower electronic states and Bader charges (96 atoms): 1,045 s on 8 vCPUs (Intel Xeon).", "the phases, bands and saddle relaxed again in r²SCAN, in our DFT code, with steps from PET-MAD (96 atoms): 750 s on 8 vCPUs (Intel Xeon).", "r²SCAN single points in our DFT code, with a search for lower electronic states (96 atoms): 393 s on 8 vCPUs (Intel Xeon).", "the phases, bands and saddle relaxed again in PBEsol, in our DFT code, with steps from PET-MAD (96 atoms): 672 s on 8 vCPUs (AMD EPYC).", "PBEsol single points in our DFT code, with a search for lower electronic states (96 atoms): 283 s on 8 vCPUs (AMD EPYC).", "the phases, bands and saddle relaxed again in LDA, in our DFT code, with steps from PET-MAD (96 atoms): 573 s on 8 vCPUs (AMD EPYC).", "LDA single points in our DFT code, with a search for lower electronic states (96 atoms): 182 s on 8 vCPUs (Intel Xeon).", "HSE06 single points in our DFT code, with a search for lower electronic states (96 atoms): 129 s on one H100.", "r²SCAN+rVV10 single points in our DFT code, with a search for lower electronic states and Berry phases (96 atoms): 604 s on 8 vCPUs (Intel Xeon).", "r²SCAN single points in our DFT code, with a search for lower electronic states and Berry phases (96 atoms): 280 s on 8 vCPUs (AMD EPYC).", "PBEsol single points in our DFT code, with a search for lower electronic states and Berry phases (96 atoms): 270 s on 8 vCPUs (Intel Xeon).", "LDA single points in our DFT code, with a search for lower electronic states and Berry phases (96 atoms): 272 s on 8 vCPUs (Intel Xeon)."]}